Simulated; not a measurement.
{"formula": "Ca6PdZn5", "space_group": "Cmmm", "property": "Bader charges", "method": {"name": "r²SCAN, with Bader's analysis of the density", "program": "our DFT code", "known_error": "In our tests on over 100 crystals, our DFT code's and VASP's mean charges of an element differed by 0.01 e in the median, and by about 0.3 e at most, in perchlorates, where our DFT code's match a calculation with all the electrons."}, "notes": ["Sites are numbered by element in the order of the structure's list, and are given only where an element's atoms differ by 0.05 e or more.", "A Bader charge is not an oxidation state: in a salt it's usually smaller, and in an alloy it also counts how the atoms share the space.", "Our own script averages the atoms' charges, and gives any maximum of the density on a bond between two like atoms of a non-metal or metalloid to those atoms.", "Electrons between the atoms, as in an electride, count as an atom's unless the density has a maximum there."], "structure": {"cell": {"a": 5.128, "b": 15.378, "c": 7.252}, "sites": [["Ca", "4k", 0, 0, 0.2429], ["Ca", "8n", 0, 0.3365, 0.2469], ["Pd", "2b", 0.5, 0, 0], ["Zn", "2c", 0.5, 0, 0.5], ["Zn", "4i", 0, 0.1719, 0], ["Zn", "4j", 0, 0.1674, 0.5]], "relaxed_in": "r²SCAN", "starting_structure": "a calculated one from the Alexandria database"}, "values": {"mean_charges_e": {"Ca": 1.3, "Pd": -1.7, "Zn": -1.21}, "charges_of_unlike_sites_e": {"Zn1": -1.19, "Zn2": -1.2, "Zn3": -1.24}, "mean_basin_volumes_Å3": {"Ca": 15.1, "Pd": 35.2, "Zn": 32.0}}, "ground_state": {"method": "r²SCAN", "program": "our DFT code", "energy_above_hull_meV_per_atom": 55, "magnetic_order": "none"}, "run_times": {"this_property": ["Our DFT code, r²SCAN single point with Bader charges (12 atoms, 320 k-points): 14 s on 16 vCPUs (AMD EPYC)."]}}